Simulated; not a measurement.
{"formula": "Ba2Ag15Ga2", "space_group": "R-3m", "property": "plasma frequency and Fermi velocity", "method": {"name": "r²SCAN", "program": "The DFT code and BoltzTraP2 26.3.1", "known_error": "In our tests on 28 metals, its plasma frequencies missed the measured ones by 13% in the median and were mostly too high, most of all in the magnets Fe and FeSn, at 1.7 and 2.6 times the measured."}, "notes": ["BoltzTraP2 interpolated the bands from 3488 irreducible k-points. The sums over the Fermi surface are at 300 K, without spin–orbit coupling. The plasma frequency is Drude's, unscreened. All electrons are taken to have one mean free path λ, which isn't calculated. Correlations that make electrons heavier are left out."], "values": {"plasma_frequency_eV": 4.0, "rms_fermi_velocity_1e5_m_per_s": 5.75, "resistivity_times_mean_free_path_1e-16_ohm_m2": 19.2, "lowest_plasma_frequency_eV": 3.59, "highest_plasma_frequency_eV": 4.71, "resistivity_times_mean_free_path_along_best_axis_1e-16_ohm_m2": 14.5, "resistivity_times_mean_free_path_along_worst_axis_1e-16_ohm_m2": 22.9}, "structure": {"cell": {"a": 9.794, "c": 14.165}, "sites": [["Ba", "6c", 0, 0, 0.3414], ["Ag", "9d", 0.5, 0, 0.5], ["Ag", "18f", 0.3007, 0, 0], ["Ag", "18h", 0.1642, 0.8358, 0.1778], ["Ga", "6c", 0, 0, 0.09]], "relaxed_in": "r²SCAN", "starting_structure": "a calculated one from the Alexandria database"}, "ground_state": {"method": "r²SCAN", "program": "dft", "energy_above_hull_meV_per_atom": 57, "magnetic_order": "none"}, "notes_on_the_results": {"notes": ["The plasma frequency is 3.59 eV in the ab plane and 4.71 along c, with a root mean square of 4.00. On their own k-mesh, these sums have 0.38 states per eV and atom at the Fermi level.", "The resistivity times λ is 22.9 × 10⁻¹⁶ Ω m² in the ab plane and 14.5 along c, with a harmonic mean of 19.2."]}, "run_times": {"this_property": ["r²SCAN single point with band energies, 17 runs (19 atoms, 112 k-points): from 23 s (bands at 31 k-points) to 4.7 min (bands at 624 k-points) on 16 vCPUs, summing to 45 min.", "BoltzTraP2, band interpolation and Boltzmann transport, 5 runs (19 atoms): from 4 s (6 bands, 31 irreducible k-points) to 11 s (7 bands, 1,248 irreducible k-points) on 4 vCPUs (AMD EPYC), summing to 29 s.", "BoltzTraP2, band interpolation and Boltzmann transport (19 atoms, 7 bands, 3,488 irreducible k-points): 49 s on 32 vCPUs (AMD EPYC).", "Together these used 12 vCPU-hours."]}}